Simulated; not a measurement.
{"subject": "A step of wet etching: the Si–O bond of Si(OH)₂F–OSi(OH)₃, attacked in water by H₃PO₄, with 6 further water molecules", "context": "The cluster is a free molecule that stands for one site of SiO₂, with no lattice to hold it. The etchant is met in hot phosphoric acid. Clusters and etchants are crossed systematically, so this needn't be a workable etch, and one step's rate isn't a film's etch rate.", "cluster_smiles": "O[Si](O)(O)[O:2][Si:1](O)(O)F", "etchant_smiles": "[OH:3]P(O)(O)=O", "numbered_atoms": "1 is the centre, 2 leaves it, and 3 or an atom like it attacks. Protons on N, O, S and halogens are free to move, so the names are of the starting forms.", "total_charge": 0, "method": {"search": "A learned potential (OrbMol-v2), with a correction for the solvent that we fitted to DFT, searched at random for the complexes, intermediates and saddles, with protons passing directly or by way of the other molecules. It kept only paths on which the named etchant breaks the named bond, though a water may bind the centre too, and which leave the cluster's other bonds whole. So an attack by another of the molecules, on another bond or on a capping group may be faster. Most of that search ran on a quicker network that we taught to copy the potential, which then refined the lowest. All structures are closed shells, so no path by way of radicals, or of the solid's own electrons and holes, was searched.", "structures_and_vibrations": "B3LYP-D4 in PySCF, in a C-PCM continuum of water with SMD's radii (but at least 2 Å for metals), then converged the lowest candidates, followed each saddle downhill to both its ends by relaxations in short steps, and gave the vibrations, by differences of its forces. Its basis is def2-SVP on H to F, and def2-TZVP on heavier atoms without the main groups' f functions, with diffuse functions on N, chalcogens and halogens. Every structure, vibration and energy here is from DFT or beyond. ", "energies": "Final energies are single points by PySCF, in the def2-TZVPD basis with density fitting, in SMD's continuum of water at 25 °C, with SMD18's radii for Br and I and at least 2 Å for each metal. Elements past Kr have def2's scalar-relativistic core potentials, and there is no other relativity, no spin–orbit coupling and no counterpoise correction. The second continuum is C-PCM, with 1.2 times the van der Waals radii (1.32 Å for H, and at least 2.4 Å for metals) and no surface tensions. The values in a vacuum are on the same structures. There most ions with two or more negative charges don't bind their last electrons, which only the basis holds in. CCSD(T) is a composite estimate of its basis limit in a vacuum, with ωB97M-V's solvation energy added: Hartree–Fock in quadruple zeta, MP2's correlation extrapolated from triple and quadruple zeta (both by PySCF), and Psi4's DLPNO-CCSD(T) less its local MP2 in triple zeta, with its normal cut-offs, but for a tight one on pairs and looser ones on triples. The bases are jun-cc-pV(n+d)Z for H, B to F and Al to Cl, cc-pwCVnZ for the d block, and aug-cc-pwCVnZ less its highest diffuse shell for the heavier p block, with core potentials from Cu on. The d block's outer cores and the heavier p block's d shells are correlated, and other cores are frozen. On 14 small reactions of ours, the local approximation was 0.014 eV (0.6% of their mean size) from canonical CCSD(T) on average, and at most 0.04 eV (3%), and bound every complex a little too weakly.", "charges_and_bond_orders": "Charges, Wiberg's bond orders (both in intrinsic atomic orbitals) and frontier levels are ωB97M-V's in SMD. Atoms are numbered by their lines in that point's own structure, and angles are in degrees.", "free_energies": "A free energy adds to each method's energy the zero-point and thermal terms of a rigid rotor and harmonic oscillator, with Grimme's free-rotor entropy for soft modes, at 1 mol/L. Each state is the lowest arrangement that was found for it, with no symmetry number or entropy of conformers, so values are for one bond. Changes of conformer and of hydrogen bonds, the moves of protons away from an intermediate's centre or within the reactants' and products' complexes, and a metal's uptake of water are all taken to be fast.", "barriers_and_rates": "The barrier is the largest rise in free energy along the path, from the separate reactants, their complex, or any intermediate that is reached before that rise's top. B3LYP-D4, with estimated thermal terms, judges which minima off the path are so reached. But where such a minimum seemed deep enough to raise the barrier, and its way in lay within about 30 kJ/mol of that top, ωB97M-V at 25 °C settles it for all methods. Every method's barrier is along the path that is lowest by ωB97M-V, which needn't be its own lowest. Rates are Eyring's, with no tunnelling or recrossing. The continuum is that of pure water at 25 °C at every temperature, which is a rough stand-in for a hot or concentrated bath, and its own entropy is counted in the energy. Bringing molecules together costs a gas's entropy here, so a barrier from the separate reactants probably grows too fast with temperature, by roughly 15 kJ/mol in 100 K, and these rates give no reliable activation energy."}, "known_errors": "These calculations missed their check against measurements, in every method. On 31 measured rates of molecules in water, ωB97M-V's barriers are 13 kJ/mol (17%) off on average, which is over a hundredfold in rate. It orders 49 of 53 clearly different pairs of molecules' rates rightly, but its differences are about as far off as the measured ones are large. Against 19 etch rates of Si, Ge and their compounds, each taken as one site's barrier, it's 27 kJ/mol (30%) off, and orders only 16 of 21 clear pairs rightly, so it doesn't predict selectivities. Its 22 activation energies are 30 kJ/mol (51%) too low on average. No molecule tested an oxidation, fluoride's attack on Si, or any bond of Si or Ge but Si–O, and nothing tested HfO₂, ZrO₂, a low-k film or any III–V compound but AlN. For Si–O bonds, ωB97M-V's barriers are 13 kJ/mol (19%) too high on average for four methylsiloxanes with H₃O⁺ and OH⁻, but 30 (30%) too low against six etch rates of silica. In our own tests, three new searches in place of the one, with an earlier and less thorough way of following them up, moved 102 barriers by 4 kJ/mol (6%) on average, 13 of them by over 10, and by at most 26. Converging and vibrating the structures again in a triple-zeta basis on every atom moved 21 smaller cases' barriers by 1.2 kJ/mol (1.4%) on average, and by at most 4. The forces leave out the grid's response. Adding it, on a finer grid, moved 34 structures' free energies by 0.3 kJ/mol on average (0.4% of a typical barrier), and by at most 3.", "separate_reactants": {"about": "The zero of every level is the cluster alone at 1 mol/L, and the etchant together with its waters at 1 mol/L, each in the continuum.", "cluster": {"centre": "Si6", "centre's_charge": 2.04, "centre's_neighbours": [{"atoms": "Si6–O5", "group": "O(Si), which leaves", "length_ang": 1.609, "bond_order": 0.73, "charge": -1.03, "hydrogen_bonds_accepted": 0}, {"atoms": "Si6–O7", "group": "OH", "length_ang": 1.621, "bond_order": 0.78, "charge": -0.91, "hydrogen_bonds_accepted": 0, "angle_from_the_leaving_atom": 114}, {"atoms": "Si6–O8", "group": "OH", "length_ang": 1.618, "bond_order": 0.78, "charge": -0.91, "hydrogen_bonds_accepted": 0, "angle_from_the_leaving_atom": 109}, {"atoms": "Si6–F9", "group": "F", "length_ang": 1.608, "bond_order": 0.63, "charge": -0.58, "hydrogen_bonds_accepted": 0, "angle_from_the_leaving_atom": 106}], "highest_filled_eV": -11.588, "lowest_empty_eV": 0.46, "imaginary_modes_counted_as_real_per_cm": ["20i"]}, "etchant_with_its_waters": {"molecules": "H₃PO₄ + 6 H₂O", "highest_filled_eV": -11.023}}, "mechanism": "associative: the centre takes a new group, and the bond breaks afterwards", "lowest_path_found": [{"point": "the reactants' complex", "molecules": "Si₂H₅O₆F + H₃PO₄ + 6 H₂O", "free_energy_at_25_C_kJ_per_mol": {"ωB97M-V": 3.2, "PBE0-D3(BJ)": -6.6, "r²SCAN-D4": -7.4, "LC-ωPBE-D3(BJ)": 3.1, "ωB97M-V in C-PCM": 6.5}, "energy_without_thermal_terms_by_ωB97M-V_kJ_per_mol": -76.6, "centre": "Si6", "centre's_charge": 2.01, "centre's_neighbours": [{"atoms": "Si6–O5", "group": "O(Si), which leaves", "length_ang": 1.621, "bond_order": 0.72, "charge": -1.02, "hydrogen_bonds_accepted": 0}, {"atoms": "Si6–O7", "group": "OH", "length_ang": 1.624, "bond_order": 0.77, "charge": -0.91, "hydrogen_bonds_accepted": 1, "angle_from_the_leaving_atom": 111}, {"atoms": "Si6–O8", "group": "OH", "length_ang": 1.618, "bond_order": 0.78, "charge": -0.92, "hydrogen_bonds_accepted": 1, "angle_from_the_leaving_atom": 112}, {"atoms": "Si6–F9", "group": "F", "length_ang": 1.601, "bond_order": 0.64, "charge": -0.58, "hydrogen_bonds_accepted": 0, "angle_from_the_leaving_atom": 106}]}, {"point": "saddle 1", "what": "Between the two ends of its descents, Si6–O14 forms.", "unstable_mode_per_cm": "154i", "that_mode_mostly_changes": ["Si6–O14"], "free_energy_at_25_C_kJ_per_mol": {"ωB97M-V": 27.9, "PBE0-D3(BJ)": 30.4, "r²SCAN-D4": 26.4, "LC-ωPBE-D3(BJ)": 32.2, "ωB97M-V in C-PCM": 31.6}, "energy_without_thermal_terms_by_ωB97M-V_kJ_per_mol": -58.9, "centre": "Si6", "centre's_charge": 1.96, "centre's_neighbours": [{"atoms": "Si6–O5", "group": "O(Si), which leaves", "length_ang": 1.611, "bond_order": 0.72, "charge": -1.02, "hydrogen_bonds_accepted": 0}, {"atoms": "Si6–O7", "group": "OH", "length_ang": 1.645, "bond_order": 0.73, "charge": -0.88, "hydrogen_bonds_accepted": 1, "angle_from_the_leaving_atom": 116}, {"atoms": "Si6–O8", "group": "OH", "length_ang": 1.649, "bond_order": 0.72, "charge": -0.87, "hydrogen_bonds_accepted": 1, "angle_from_the_leaving_atom": 117}, {"atoms": "Si6–F9", "group": "F", "length_ang": 1.644, "bond_order": 0.57, "charge": -0.61, "hydrogen_bonds_accepted": 0, "angle_from_the_leaving_atom": 101}, {"atoms": "Si6–O14", "group": "O(P)", "length_ang": 2.29, "bond_order": 0.21, "charge": -1.01, "hydrogen_bonds_accepted": 0, "angle_from_the_leaving_atom": 84}]}, {"point": "intermediate 1", "what": "an adduct", "molecules": "Si₂H₈PO₁₀F + 6 H₂O", "free_energy_at_25_C_kJ_per_mol": {"ωB97M-V": 19.6, "PBE0-D3(BJ)": 19.7, "r²SCAN-D4": 15.1, "LC-ωPBE-D3(BJ)": 19.6, "ωB97M-V in C-PCM": 23.7}, "energy_without_thermal_terms_by_ωB97M-V_kJ_per_mol": -70.0, "centre": "Si6", "centre's_charge": 1.92, "centre's_neighbours": [{"atoms": "Si6–O5", "group": "O(Si), which leaves", "length_ang": 1.637, "bond_order": 0.68, "charge": -1.03, "hydrogen_bonds_accepted": 0}, {"atoms": "Si6–O7", "group": "OH", "length_ang": 1.673, "bond_order": 0.69, "charge": -0.88, "hydrogen_bonds_accepted": 1, "angle_from_the_leaving_atom": 117}, {"atoms": "Si6–O8", "group": "OH", "length_ang": 1.675, "bond_order": 0.69, "charge": -0.87, "hydrogen_bonds_accepted": 1, "angle_from_the_leaving_atom": 120}, {"atoms": "Si6–F9", "group": "F", "length_ang": 1.696, "bond_order": 0.51, "charge": -0.64, "hydrogen_bonds_accepted": 0, "angle_from_the_leaving_atom": 95}, {"atoms": "Si6–O14", "group": "O(P)", "length_ang": 1.866, "bond_order": 0.42, "charge": -0.97, "hydrogen_bonds_accepted": 0, "angle_from_the_leaving_atom": 90}]}, {"point": "saddle 2", "what": "Between the two ends of its descents, H28 moves from O13 to O5.", "unstable_mode_per_cm": "373i", "that_mode_mostly_changes": ["O13–H28", "O5–H28"], "free_energy_at_25_C_kJ_per_mol": {"ωB97M-V": 57.4, "PBE0-D3(BJ)": 48.8, "r²SCAN-D4": 42.9, "LC-ωPBE-D3(BJ)": 53.0, "ωB97M-V in C-PCM": 69.0}, "energy_without_thermal_terms_by_ωB97M-V_kJ_per_mol": -31.9, "centre": "Si6", "centre's_charge": 1.93, "centre's_neighbours": [{"atoms": "Si6–O5", "group": "OH(Si), which leaves", "length_ang": 1.853, "bond_order": 0.42, "charge": -0.9, "hydrogen_bonds_accepted": 0}, {"atoms": "Si6–O7", "group": "OH", "length_ang": 1.669, "bond_order": 0.7, "charge": -0.87, "hydrogen_bonds_accepted": 1, "angle_from_the_leaving_atom": 87}, {"atoms": "Si6–O8", "group": "OH", "length_ang": 1.666, "bond_order": 0.71, "charge": -0.88, "hydrogen_bonds_accepted": 1, "angle_from_the_leaving_atom": 87}, {"atoms": "Si6–F9", "group": "F", "length_ang": 1.69, "bond_order": 0.53, "charge": -0.64, "hydrogen_bonds_accepted": 0, "angle_from_the_leaving_atom": 180}, {"atoms": "Si6–O12", "group": "O(P)", "length_ang": 1.681, "bond_order": 0.64, "charge": -0.98, "hydrogen_bonds_accepted": 0, "angle_from_the_leaving_atom": 89}], "other_changing_bonds": [{"atoms": "O5–H28", "length_ang": 1.139, "bond_order": 0.47}, {"atoms": "O13–H28", "length_ang": 1.274, "bond_order": 0.35}]}, {"point": "intermediate 2", "what": "an adduct", "molecules": "Si₂H₇PO₁₀F⁻ + H₃O⁺ + 5 H₂O", "free_energy_at_25_C_kJ_per_mol": {"ωB97M-V": 55.7, "PBE0-D3(BJ)": 49.9, "r²SCAN-D4": 45.0, "LC-ωPBE-D3(BJ)": 53.5, "ωB97M-V in C-PCM": 65.2}, "energy_without_thermal_terms_by_ωB97M-V_kJ_per_mol": -35.1, "centre": "Si6", "centre's_charge": 1.93, "centre's_neighbours": [{"atoms": "Si6–O5", "group": "OH(Si), which leaves", "length_ang": 2.009, "bond_order": 0.33, "charge": -0.87, "hydrogen_bonds_accepted": 0}, {"atoms": "Si6–O7", "group": "OH", "length_ang": 1.671, "bond_order": 0.69, "charge": -0.86, "hydrogen_bonds_accepted": 2, "angle_from_the_leaving_atom": 84}, {"atoms": "Si6–O8", "group": "OH", "length_ang": 1.627, "bond_order": 0.79, "charge": -0.92, "hydrogen_bonds_accepted": 0, "angle_from_the_leaving_atom": 90}, {"atoms": "Si6–F9", "group": "F", "length_ang": 1.687, "bond_order": 0.52, "charge": -0.6, "hydrogen_bonds_accepted": 1, "angle_from_the_leaving_atom": 176}, {"atoms": "Si6–O12", "group": "O(P)", "length_ang": 1.654, "bond_order": 0.67, "charge": -0.98, "hydrogen_bonds_accepted": 0, "angle_from_the_leaving_atom": 87}]}, {"point": "saddle 3", "what": "Between the two ends of its descents, Si6–O5 breaks.", "unstable_mode_per_cm": "94i", "that_mode_mostly_changes": ["O5–Si6"], "free_energy_at_25_C_kJ_per_mol": {"ωB97M-V": 56.2, "PBE0-D3(BJ)": 53.0, "r²SCAN-D4": 48.0, "LC-ωPBE-D3(BJ)": 56.8, "ωB97M-V in C-PCM": 66.0}, "energy_without_thermal_terms_by_ωB97M-V_kJ_per_mol": -34.3, "centre": "Si6", "centre's_charge": 1.95, "centre's_neighbours": [{"atoms": "Si6–O5", "group": "OH(Si), which leaves", "length_ang": 2.235, "bond_order": 0.22, "charge": -0.88, "hydrogen_bonds_accepted": 0}, {"atoms": "Si6–O7", "group": "OH", "length_ang": 1.66, "bond_order": 0.7, "charge": -0.86, "hydrogen_bonds_accepted": 2, "angle_from_the_leaving_atom": 81}, {"atoms": "Si6–O8", "group": "OH", "length_ang": 1.615, "bond_order": 0.82, "charge": -0.91, "hydrogen_bonds_accepted": 0, "angle_from_the_leaving_atom": 86}, {"atoms": "Si6–F9", "group": "F", "length_ang": 1.659, "bond_order": 0.55, "charge": -0.59, "hydrogen_bonds_accepted": 1, "angle_from_the_leaving_atom": 176}, {"atoms": "Si6–O12", "group": "O(P)", "length_ang": 1.634, "bond_order": 0.69, "charge": -0.98, "hydrogen_bonds_accepted": 0, "angle_from_the_leaving_atom": 83}]}, {"point": "the products' complex", "molecules": "SiH₄PO₆F + SiH₄O₄ + 6 H₂O", "free_energy_at_25_C_kJ_per_mol": {"ωB97M-V": 16.4, "PBE0-D3(BJ)": 3.2, "r²SCAN-D4": 3.4, "LC-ωPBE-D3(BJ)": 14.3, "ωB97M-V in C-PCM": 20.5}, "energy_without_thermal_terms_by_ωB97M-V_kJ_per_mol": -60.8, "centre": "Si6", "centre's_charge": 2.01, "centre's_neighbours": [{"atoms": "Si6–O5", "group": "OH(Si), which leaves", "length_ang": 3.95, "bond_order": 0, "charge": -0.91, "hydrogen_bonds_accepted": 1}, {"atoms": "Si6–O7", "group": "OH", "length_ang": 1.612, "bond_order": 0.79, "charge": -0.9, "hydrogen_bonds_accepted": 1}, {"atoms": "Si6–O8", "group": "OH", "length_ang": 1.602, "bond_order": 0.83, "charge": -0.93, "hydrogen_bonds_accepted": 0}, {"atoms": "Si6–F9", "group": "F", "length_ang": 1.61, "bond_order": 0.61, "charge": -0.57, "hydrogen_bonds_accepted": 1}, {"atoms": "Si6–O12", "group": "O(P)", "length_ang": 1.636, "bond_order": 0.68, "charge": -0.98, "hydrogen_bonds_accepted": 0}]}], "barrier": {"at_25_C_kJ_per_mol": {"ωB97M-V": 57.4, "PBE0-D3(BJ)": 59.6, "r²SCAN-D4": 55.4, "LC-ωPBE-D3(BJ)": 56.8, "ωB97M-V in C-PCM": 69.0}, "range_over_the_methods_kJ_per_mol": 13.6, "that_range_as_percent_of_ωB97M-V's_barrier": 24, "by_ωB97M-V_it_runs": "from the separate reactants to saddle 2", "its_parts_by_ωB97M-V_kJ_per_mol": {"energy_in_a_vacuum": -48.8, "the_continuum": 16.9, "zero_point_energy": 17.5, "thermal_enthalpy": -10.1, "minus_T_times_entropy": 82.0}, "the_same_rise_by_the_structures'_B3LYP-D4_kJ_per_mol": 38.4}, "rates": [{"celsius": 25, "barrier_by_ωB97M-V_kJ_per_mol": 57.4, "log10_of_the_rate_per_second_with_1_mol_per_L_of_etchant": {"ωB97M-V": 2.7, "PBE0-D3(BJ)": 2.4, "r²SCAN-D4": 3.1, "LC-ωPBE-D3(BJ)": 2.8, "ωB97M-V in C-PCM": 0.7}, "log10_of_the_dilute_rate_constant_from_the_separate_reactants_by_ωB97M-V_L_per_mol_s": 2.7}, {"celsius": 80, "barrier_by_ωB97M-V_kJ_per_mol": 72.0, "log10_of_the_rate_per_second_with_1_mol_per_L_of_etchant": {"ωB97M-V": 2.2, "PBE0-D3(BJ)": 3.0, "r²SCAN-D4": 3.7, "LC-ωPBE-D3(BJ)": 2.4, "ωB97M-V in C-PCM": 0.5}}, {"celsius": 160, "barrier_by_ωB97M-V_kJ_per_mol": 93.5, "log10_of_the_rate_per_second_with_1_mol_per_L_of_etchant": {"ωB97M-V": 1.7, "PBE0-D3(BJ)": 2.5, "r²SCAN-D4": 3.1, "LC-ωPBE-D3(BJ)": 2.0, "ωB97M-V in C-PCM": 0.3}}], "another_path": {"mechanism": "associative: the centre takes a new group, and the bond breaks afterwards", "points": ["the reactants' complex", "saddle 1", "intermediate 1", {"point": "saddle 4", "what": "Between the two ends of its descents, Si6–O5 breaks and H28 moves from O13 to O5.", "unstable_mode_per_cm": "641i", "that_mode_mostly_changes": ["O13–H28", "O5–H28"], "free_energy_at_25_C_kJ_per_mol": {"ωB97M-V": 59.2, "PBE0-D3(BJ)": 49.8, "r²SCAN-D4": 45.4, "LC-ωPBE-D3(BJ)": 51.8, "ωB97M-V in C-PCM": 73.6}, "energy_without_thermal_terms_by_ωB97M-V_kJ_per_mol": -20.8, "centre": "Si6", "centre's_charge": 1.93, "centre's_neighbours": [{"atoms": "Si6–O5", "group": "OH(Si), which leaves", "length_ang": 1.888, "bond_order": 0.41, "charge": -0.93, "hydrogen_bonds_accepted": 0}, {"atoms": "Si6–O7", "group": "OH", "length_ang": 1.679, "bond_order": 0.67, "charge": -0.86, "hydrogen_bonds_accepted": 2, "angle_from_the_leaving_atom": 86}, {"atoms": "Si6–O8", "group": "OH", "length_ang": 1.653, "bond_order": 0.75, "charge": -0.9, "hydrogen_bonds_accepted": 0, "angle_from_the_leaving_atom": 90}, {"atoms": "Si6–F9", "group": "F", "length_ang": 1.678, "bond_order": 0.53, "charge": -0.64, "hydrogen_bonds_accepted": 0, "angle_from_the_leaving_atom": 178}, {"atoms": "Si6–O12", "group": "O(P)", "length_ang": 1.682, "bond_order": 0.63, "charge": -0.98, "hydrogen_bonds_accepted": 0, "angle_from_the_leaving_atom": 89}], "other_changing_bonds": [{"atoms": "O5–H28", "length_ang": 1.182, "bond_order": 0.43}, {"atoms": "O13–H28", "length_ang": 1.227, "bond_order": 0.39}]}, "the products' complex"], "barrier_at_25_C_kJ_per_mol": {"ωB97M-V": 59.2, "PBE0-D3(BJ)": 56.3, "r²SCAN-D4": 52.8, "LC-ωPBE-D3(BJ)": 51.8, "ωB97M-V in C-PCM": 73.6}}, "net_reaction": {"about": "That bond's reaction with the neutral reagent, between separate molecules in the continuum with no explicit water, each at 1 mol/L but for water, which is pure. Against eight measured equilibria, ωB97M-V's net reactions are 28 kJ/mol (109%) too favourable for the four in which HF replaces a borate's OH, and 6 (47%) off on average for the rest.", "smiles": "O=P(O)(O)O + O[Si](O)(O)O[Si](O)(O)F >> O=P(O)(O)O[Si](O)(O)F + O[Si](O)(O)O", "free_energy_at_25_C_kJ_per_mol": {"ωB97M-V": 15.3, "PBE0-D3(BJ)": 15.3, "r²SCAN-D4": 15.9, "LC-ωPBE-D3(BJ)": 15.0, "CCSD(T)": 15.6, "ωB97M-V in C-PCM": 17.3}, "energy_without_thermal_terms_by_ωB97M-V_kJ_per_mol": 14.6}, "starts_in_the_search": 9641, "series": ["Si–OSi(OH)₃, with OH or F on the centre, in which what changes is the number of F groups on the centre", "M(OH)₂F–OM(OH)₃, in which what changes is the element M", "Si(OH)₂F–OSi(OH)₃ with each etchant"], "structures_ang": {"the separate cluster": ["O -1.373 -2.008 1.056", "Si -1.193 -0.834 -0.059", "O -0.459 -1.336 -1.431", "O -2.723 -0.322 -0.278", "O -0.245 0.373 0.488", "Si 1.176 1.127 0.499", "O 1.483 1.993 -0.837", "O 2.341 0.025 0.709", "F 1.125 2.130 1.755", "H -0.593 -2.498 1.358", "H -0.848 -2.066 -1.935", "H -2.898 0.391 -0.910", "H 0.929 2.752 -1.075", "H 3.277 0.275 0.660"], "the reactants' complex": ["O 2.159 -0.283 -0.773", "Si 2.783 0.201 0.665", "O 4.253 0.883 0.492", "O 2.862 -1.095 1.637", "O 1.851 1.375 1.307", "Si 0.343 1.918 1.551", "O -0.673 0.703 1.909", "O -0.155 2.863 0.335", "F 0.419 2.844 2.855", "O -0.772 -2.979 0.891", "P -0.897 -2.152 -0.440", "O -1.815 -3.002 -1.359", "O 0.470 -2.185 -1.196", "O -1.384 -0.754 -0.176", "O 1.624 1.522 -2.600", "O -4.297 -2.960 -0.809", "O -1.024 1.507 -1.726", "O -4.120 -0.420 0.124", "O 1.962 3.859 -1.286", "O 0.455 -1.676 2.803", "H 2.009 0.396 -1.500", "H 4.972 0.372 0.089", "H 2.039 -1.385 2.103", "H -0.997 0.139 1.148", "H -0.552 2.397 -0.474", "H -0.307 -2.515 1.659", "H -2.822 -3.029 -1.117", "H 1.127 -1.436 -0.997", "H 2.048 1.476 -3.471", "H 1.847 2.412 -2.217", "H -4.379 -2.041 -0.437", "H -4.539 -3.558 -0.085", "H -0.168 1.420 -2.200", "H -1.181 0.628 -1.311", "H -3.141 -0.432 0.018", "H -4.435 0.246 -0.506", "H 2.780 3.881 -0.766", "H 1.255 3.655 -0.636", "H 0.011 -0.799 2.778", "H 0.390 -1.997 3.717"], "saddle 1": ["O 2.850 0.870 -0.890", "Si 2.119 0.789 0.564", "O 2.658 2.106 1.363", "O 2.513 -0.593 1.340", "O 0.499 0.803 0.405", "Si -0.958 1.464 0.222", "O -2.115 0.992 1.291", "O -1.393 1.916 -1.303", "F -0.717 2.955 0.872", "O -1.862 -2.928 -1.492", "P -1.017 -1.968 -0.586", "O 0.503 -2.135 -0.934", "O -1.173 -2.625 0.821", "O -1.501 -0.560 -0.703", "O 1.490 -0.585 -2.763", "O -0.834 0.490 -3.575", "O -2.257 -1.853 -3.810", "O 0.409 -1.739 2.651", "O -0.693 0.429 3.718", "O 1.342 2.379 3.755", "H 2.436 0.358 -1.625", "H 2.262 2.256 2.256", "H 1.791 -1.063 1.825", "H -2.514 0.132 1.084", "H -1.403 2.874 -1.462", "H -1.847 -2.359 -4.529", "H 0.878 -1.552 -1.675", "H -0.552 -2.280 1.556", "H 0.693 -0.144 -3.166", "H 1.953 -1.036 -3.486", "H -1.087 1.009 -2.772", "H -0.851 1.116 -4.315", "H -2.038 -2.547 -2.426", "H -1.763 -0.995 -3.778", "H -0.002 -0.950 3.116", "H 0.614 -2.390 3.340", "H 0.001 1.126 3.750", "H -1.284 0.695 2.985", "H 1.904 2.282 4.541", "H 0.951 3.264 3.838"], "intermediate 1": ["O 2.872 0.833 -0.861", "Si 2.121 0.766 0.587", "O 2.585 2.144 1.335", "O 2.610 -0.551 1.434", "O 0.521 0.641 0.414", "Si -0.998 1.180 0.126", "O -2.144 0.879 1.308", "O -1.395 1.835 -1.364", "F -0.724 2.715 0.793", "O -1.932 -2.763 -1.456", "P -0.993 -1.904 -0.567", "O 0.496 -2.114 -0.967", "O -1.155 -2.519 0.845", "O -1.420 -0.453 -0.672", "O 1.496 -0.598 -2.770", "O -0.790 0.505 -3.626", "O -2.319 -1.750 -3.758", "O 0.449 -1.753 2.660", "O -0.678 0.415 3.675", "O 1.298 2.424 3.745", "H 2.454 0.333 -1.600", "H 2.193 2.297 2.227", "H 1.898 -1.059 1.890", "H -2.632 0.050 1.203", "H -1.318 2.800 -1.398", "H -1.961 -2.309 -4.466", "H 0.887 -1.534 -1.716", "H -0.494 -2.220 1.585", "H 0.711 -0.146 -3.189", "H 1.964 -1.059 -3.483", "H -1.054 1.039 -2.831", "H -0.796 1.116 -4.378", "H -2.101 -2.383 -2.406", "H -1.777 -0.919 -3.775", "H 0.036 -0.955 3.114", "H 0.602 -2.418 3.349", "H -0.002 1.128 3.717", "H -1.260 0.659 2.922", "H 1.868 2.350 4.528", "H 0.882 3.298 3.824"], "saddle 2": ["O -3.235 -0.451 1.535", "Si -1.833 -1.085 1.021", "O -2.129 -2.139 -0.196", "O -1.125 -1.769 2.309", "O -0.806 0.079 0.421", "Si -0.926 1.898 0.090", "O -2.345 1.579 -0.728", "O -0.867 2.121 1.740", "F -1.030 3.557 -0.216", "O 1.500 0.569 -2.743", "P 1.604 0.777 -1.263", "O 0.521 1.812 -0.761", "O 1.368 -0.496 -0.419", "O 2.991 1.410 -0.929", "O -0.287 -1.101 -3.467", "O 1.403 1.123 3.024", "O -2.567 -0.457 -2.545", "O 3.321 2.194 1.480", "O 0.227 -2.760 -1.513", "O 1.579 -1.537 2.170", "H -3.825 -0.032 0.890", "H -1.339 -2.508 -0.661", "H -0.134 -1.766 2.340", "H -2.802 2.371 -1.051", "H -0.932 3.048 2.015", "H 0.419 -0.384 -3.226", "H 3.133 1.701 0.051", "H 0.214 -0.300 0.084", "H -1.215 -0.766 -3.138", "H -0.076 -1.871 -2.849", "H 0.562 1.420 2.612", "H 1.460 0.163 2.827", "H -2.489 0.345 -1.973", "H -2.680 -1.178 -1.894", "H 4.174 1.913 1.846", "H 2.626 1.795 2.078", "H 0.674 -3.619 -1.562", "H 0.857 -2.130 -1.092", "H 2.217 -2.211 2.450", "H 1.794 -1.315 1.240"], "intermediate 2": ["O -2.781 -0.703 2.000", "Si -1.865 -1.678 1.079", "O -2.910 -2.526 0.143", "O -0.905 -2.718 1.862", "O -0.926 -0.680 0.132", "Si -0.863 1.311 -0.130", "O -0.996 1.351 1.535", "O -2.172 1.224 -1.093", "F -0.744 2.990 -0.247", "O 1.634 0.069 -2.857", "P 1.725 0.042 -1.285", "O 0.639 1.088 -0.785", "O 1.299 -1.323 -0.765", "O 3.077 0.540 -0.869", "O -0.457 -1.177 -3.799", "O 1.431 0.544 2.742", "O -2.795 -1.125 -2.303", "O 2.994 1.919 1.282", "O 1.660 4.059 0.672", "O 1.684 -2.029 1.821", "H -2.358 0.162 2.180", "H -2.736 -3.469 -0.010", "H 0.070 -2.528 1.938", "H -1.091 2.244 1.903", "H -2.433 0.360 -1.495", "H 0.816 -0.409 -3.224", "H 2.369 1.365 1.904", "H -0.046 -1.092 -0.250", "H -1.266 -1.191 -3.235", "H -0.237 -2.109 -3.949", "H 0.534 0.766 2.414", "H 1.567 -0.401 2.488", "H -3.604 -1.135 -2.838", "H -2.949 -1.759 -1.570", "H 2.491 2.773 1.039", "H 3.081 1.374 0.413", "H 0.811 3.776 0.274", "H 2.101 4.586 -0.013", "H 2.397 -2.646 2.047", "H 1.755 -1.847 0.851"], "saddle 3": ["O -3.077 -2.428 0.400", "Si -1.927 -1.587 1.219", "O -1.023 -2.638 2.063", "O -2.735 -0.481 2.099", "O -0.980 -0.734 0.176", "Si -0.770 1.451 -0.248", "O -0.921 1.506 1.404", "O -2.070 1.280 -1.190", "F -0.562 3.081 -0.470", "O 1.566 -0.113 -2.890", "P 1.722 -0.105 -1.321", "O 0.696 1.006 -0.817", "O 1.281 -1.436 -0.747", "O 3.100 0.376 -0.972", "O -0.624 -1.278 -3.716", "O 1.468 0.585 2.646", "O -2.908 -1.113 -2.129", "O 3.110 1.813 1.138", "O 1.929 4.039 0.496", "O 1.599 -2.042 1.867", "H -2.962 -3.385 0.293", "H -0.040 -2.493 2.090", "H -2.268 0.379 2.144", "H -0.990 2.402 1.773", "H -2.384 0.388 -1.484", "H 0.714 -0.564 -3.210", "H 2.453 1.319 1.776", "H -0.144 -1.173 -0.196", "H -1.407 -1.258 -3.117", "H -0.461 -2.218 -3.888", "H 0.584 0.842 2.310", "H 1.551 -0.378 2.436", "H -3.732 -1.098 -2.640", "H -3.078 -1.703 -1.363", "H 2.667 2.693 0.879", "H 3.158 1.242 0.281", "H 1.071 3.829 0.079", "H 2.419 4.545 -0.172", "H 2.313 -2.649 2.114", "H 1.665 -1.901 0.888"], "the products' complex": ["O -2.704 -0.945 1.720", "Si -2.055 -2.328 1.142", "O -3.340 -3.336 1.061", "O -0.932 -2.981 2.129", "O -1.434 -2.101 -0.361", "Si -0.855 1.804 -0.213", "O -1.001 1.134 1.246", "O -2.186 1.657 -1.092", "F -0.611 3.387 -0.045", "O 1.590 0.008 -2.852", "P 1.493 0.102 -1.303", "O 0.483 1.284 -0.997", "O 1.032 -1.164 -0.651", "O 2.882 0.598 -0.857", "O -0.438 -0.891 -4.100", "O 1.113 0.706 2.709", "O -2.505 -0.646 -2.336", "O 3.015 1.958 1.192", "O 2.056 4.430 0.570", "O 1.509 -1.823 1.908", "H -2.158 -0.133 1.604", "H -3.185 -4.268 0.850", "H -0.009 -2.620 2.108", "H -0.203 0.997 1.849", "H -2.376 0.805 -1.586", "H 0.770 -0.385 -3.345", "H 2.357 1.572 1.822", "H -0.501 -1.767 -0.472", "H -1.233 -0.828 -3.510", "H -0.346 -1.835 -4.307", "H 1.032 0.828 3.668", "H 1.315 -0.255 2.557", "H -3.400 -0.904 -2.606", "H -2.234 -1.275 -1.616", "H 2.681 2.868 0.975", "H 2.941 1.194 0.048", "H 1.134 4.288 0.295", "H 2.492 4.801 -0.213", "H 2.327 -2.317 2.067", "H 1.484 -1.618 0.938"], "saddle 4": ["O -3.438 -0.314 0.748", "Si -1.982 -0.797 1.299", "O -1.591 -2.310 0.884", "O -2.054 -0.720 2.931", "O -0.842 0.247 0.703", "Si -0.766 2.119 0.466", "O -2.294 1.986 -0.216", "O -0.496 2.325 2.084", "F -0.728 3.778 0.212", "O 1.562 0.443 -2.370", "P 1.638 0.822 -0.926", "O 0.548 1.899 -0.561", "O 1.381 -0.347 0.063", "O 3.028 1.471 -0.638", "O -0.515 -0.848 -3.104", "O 2.089 0.096 2.764", "O -2.561 0.600 -2.609", "O 3.295 2.321 1.773", "O -0.599 -2.914 -1.549", "O 1.885 -2.968 -0.604", "H -3.404 0.570 0.326", "H -1.298 -2.533 -0.038", "H -1.331 -1.106 3.449", "H -2.707 2.839 -0.423", "H -0.404 1.517 2.609", "H 0.327 -0.325 -2.825", "H 3.169 1.827 0.315", "H 0.225 -0.190 0.442", "H -1.339 -0.266 -2.891", "H -0.566 -1.680 -2.516", "H 2.674 -0.581 3.135", "H 1.897 -0.202 1.850", "H -2.468 1.080 -1.753", "H -3.351 0.046 -2.506", "H 4.220 2.403 2.051", "H 2.929 1.548 2.277", "H -0.906 -3.738 -1.960", "H 0.351 -3.066 -1.273", "H 1.828 -2.017 -0.352", "H 2.595 -3.015 -1.262"]}, "run_times": ["search by a learned potential (OrbMol-v2) plus a model of solvation (40 atoms): 1,100 s on 32 vCPUs (AMD EPYC).", "convergence of saddles, with the descents to their ends, by B3LYP-D4 in C-PCM water, in PySCF, 4 runs (40 atoms): 1,874 to 2,555 s each on 16 vCPUs (AMD EPYC, Intel Xeon).", "relaxation of the lowest candidates by B3LYP-D4 in C-PCM water, in PySCF, 6 runs (40 atoms): 269 to 1,962 s each on 16 vCPUs (AMD EPYC, Intel Xeon).", "vibrations by B3LYP-D4 in C-PCM water, in PySCF, 20 runs (40 atoms): 1,062 to 2,113 s each on 32 vCPUs (AMD EPYC, Intel Xeon).", "def2-TZVPD single points in PySCF, in four functionals in SMD water, and in ωB97M-V also in C-PCM and a vacuum, 10 runs (40 atoms): 904 to 1,445 s each on 16 vCPUs (AMD EPYC, Intel Xeon).", "search by a learned potential (OrbMol-v2) plus a model of solvation, 5 runs (13 to 26 atoms): 104 to 1,265 s each on 16 vCPUs (AMD EPYC, Intel Xeon).", "relaxation of the lowest candidates by B3LYP-D4 in C-PCM water, in PySCF, 3 runs (14 to 26 atoms): 283 to 778 s each on 8 vCPUs (AMD EPYC).", "vibrations by B3LYP-D4 in C-PCM water, in PySCF, 4 runs (13 to 26 atoms): 157 to 778 s each on 16 vCPUs (AMD EPYC, Intel Xeon).", "def2-TZVPD single points in PySCF, in four functionals in SMD water, and in ωB97M-V also in C-PCM and a vacuum, 6 runs (8 to 26 atoms): 118 to 909 s each on 4 vCPUs (AMD EPYC, Intel Xeon).", "search by a learned potential (OrbMol-v2) plus a model of solvation, 2 runs (8 to 9 atoms): 161 to 208 s each on 4 vCPUs (AMD EPYC).", "relaxation of the lowest candidates by B3LYP-D4 in C-PCM water, in PySCF, 3 runs (8 to 13 atoms): 57 to 359 s each on 4 vCPUs (AMD EPYC).", "vibrations by B3LYP-D4 in C-PCM water, in PySCF, 2 runs (8 to 9 atoms): 62 to 79 s each on 4 vCPUs (AMD EPYC)."]}